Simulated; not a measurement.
{"formula": "Mn2Pt9Cu", "space_group": "P4/mmm", "property": "altermagnetism and spin splitting", "method": {"name": "r²SCAN", "program": "dft", "known_error": "Its classing of a given order agreed with a second analysis for all 137 antiferromagnets in our tests, so it is as sure as the calculated order and structure."}, "notes": ["The values leave out spin–orbit coupling.", "The remaining notes are on the crystal's structure and ground state.", "r²SCAN can give a metal moments that are too large, or that the real one lacks, and can choose the wrong order."], "values": {"is_altermagnet": false, "largest_spin_moment_within_a_sphere_μB": 4.06}, "structure": {"cell": {"a": 3.898, "c": 11.668}, "sites": [["Mn", "2g", 0, 0, 0.331], ["Pt", "1c", 0.5, 0.5, 0], ["Pt", "2e", 0, 0.5, 0.5], ["Pt", "2h", 0.5, 0.5, 0.3323], ["Pt", "4i", 0, 0.5, 0.1645], ["Cu", "1a", 0, 0, 0]], "relaxed_in": "r²SCAN", "starting_structure": "a calculated one from the Alexandria database"}, "ground_state": {"method": "r²SCAN", "program": "dft", "energy_above_hull_meV_per_atom": 3, "magnetic_order": "antiferromagnetic"}, "notes_on_the_results": {"notes": ["In the calculated order, spins are parallel out to 6.78 Å, and opposed in all of the Mn–Mn pairs at 7.72 Å and in none at 7.80 Å. The real crystal's pattern can be another.", "It isn't an altermagnet, since a translation takes one spin's atoms to the other's, which makes the two spins' bands the same at every k-point. None of the orders that were searched is one."]}}